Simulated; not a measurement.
{"formula": "YAgTe2", "space_group": "P3m1", "property": "Bader charges", "method": {"name": "r²SCAN+rVV10, with Bader's analysis of the density", "program": "our DFT code", "known_error": "In our tests on over 100 crystals, our DFT code's and VASP's mean charges of an element differed by 0.01 e in the median, and by about 0.3 e at most, in perchlorates, where our DFT code's match a calculation with all the electrons."}, "notes": ["Sites are numbered by element in the order of the structure's list, and are given only where an element's atoms differ by 0.05 e or more.", "A Bader charge is not an oxidation state: in a salt it's usually smaller, and in an alloy it also counts how the atoms share the space.", "Our own script averages the atoms' charges, and gives any maximum of the density on a bond between two like atoms of a non-metal or metalloid to those atoms.", "The values leave out spin–orbit coupling.", "The remaining notes are on the crystal's structure and ground state.", "r²SCAN+rVV10 puts Cu's and Ag's filled d levels too high, so such a compound's gap is typically 0.6 to 1.1 eV too narrow, and can close.", "With spin–orbit coupling a gap in r²SCAN+rVV10 is usually too narrow, so it needn't be nearer the real one than the gap without."], "values": {"mean_charges_e": {"Ag": 0.18, "Y": 1.86, "Te": -1.02}, "charges_of_unlike_sites_e": {"Te1": -1.08, "Te2": -0.96}, "mean_basin_volumes_Å3": {"Ag": 24.4, "Y": 16.6, "Te": 42.2}}, "structure": {"cell": {"a": 4.459, "c": 7.276}, "sites": [["Ag", "1a", 0, 0, 0], ["Y", "1b", "1/3", "2/3", 0.4011], ["Te", "1a", 0, 0, 0.6241], ["Te", "1c", "2/3", "1/3", 0.1536]], "relaxed_in": "r²SCAN+rVV10", "starting_structure": "a calculated one from the Alexandria database"}, "ground_state": {"method": "r²SCAN+rVV10", "program": "our DFT code", "energy_above_hull_meV_per_atom": 31, "magnetic_order": "none"}, "notes_on_the_results": {"notes": ["The remaining notes are on the crystal's structure and ground state.", "Another structure of this formula, one from the Materials Project in space group P-42_1m, lies 29 meV per atom below the crystal."]}, "run_times": {"this_property": ["Our DFT code, r²SCAN+rVV10 single point with Bader charges (4 atoms, 375 k-points): 15 s on 4 vCPUs (AMD EPYC)."]}}